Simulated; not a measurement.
{"formula": "Tl2SnS3", "space_group": "C2/m", "property": "an insulator's quasiparticle gap, as photoemission measures it", "method": {"name": "G₀W₀, starting from the crystal as relaxed in r²SCAN+rVV10", "program": "dft", "settings": {"start": "r²SCAN"}, "as_run": ["G₀W₀ from r²SCAN, by the DFT code, on the structure that r²SCAN+rVV10 relaxed in the DFT code, with the screening's full dependence on frequency and without spin–orbit coupling or phonons."], "by_quantity": ["band gap, least direct gap: G₀W₀ from r²SCAN"], "in_general": "One step of many-body perturbation theory corrects a starting functional's band edges for screened exchange and correlation. Excitons, phonons and spin–orbit coupling, which usually lower absorption edges, are left out. Started from r²SCAN it averaged 0.1 eV above 24 simple solids' measured gaps, and started from HSE06 0.3, scattering by 0.2. From r²SCAN, shallow filled d levels left gaps too narrow, by 1.4 eV in CuCl and 0.5 in ZnO, probably partly because our basis is incomplete. The DFT code calculates the quasiparticle levels. Our own scripts extrapolate them in plane waves and k-points, interpolate the corrections onto the crystal's denser bands, and for heavy atoms may estimate spin–orbit coupling from its effect in r²SCAN."}, "notes": ["G₀W₀ from r²SCAN, by the DFT code, on the structure that r²SCAN+rVV10 relaxed in the DFT code, with the screening's full dependence on frequency and without spin–orbit coupling or phonons."], "caution": "Some of these results are doubtful; see the notes after them.", "structure": {"cell": {"a": 22.97, "b": 3.851, "c": 7.376, "beta": 93.69}, "sites": [["Tl", "4i", 0.0076, 0, 0.2535], ["Tl", "4i", 0.1614, 0, 0.7854], ["Sn", "4i", 0.3496, 0, 0.7224], ["S", "4i", 0.2172, 0, 0.2815], ["S", "4i", 0.4099, 0, 0.4742], ["S", "4i", 0.4139, 0, 0.9874]], "relaxed_in": "r²SCAN+rVV10", "starting_structure": "a measured one from the Crystallography Open Database"}, "values": {"band_gap_by_G₀W₀_from_r²SCAN_in_eV": 1.86, "least_direct_gap_by_G₀W₀_from_r²SCAN_in_eV": 1.88, "excess_of_the_least_direct_gap_over_the_band_gap_by_G₀W₀_from_r²SCAN_in_eV": 0.03}, "notes_on_the_results": {"notes": ["Band gap by G₀W₀: 1.86 eV, indirect, from Γ to the zone-boundary point k = (0.5, 0.5, 0). The least direct gap is 1.88 eV, at Γ. Other k-points, in another valley or along a flat band, lie so near an edge in energy that whether the gap is direct is too close to tell. Taken at face value, the conduction band is 0.03 eV higher at Γ than at the zone-boundary point k = (0.5, 0.5, 0). Here k is in the reciprocal axes of the conventional cell.", "In r²SCAN without rVV10, G₀W₀'s two edge states lie 1.11 eV apart. With bare exact exchange in place of r²SCAN's exchange and correlation they would lie 6.0 eV apart, so screening takes back 4.2 eV. The quasiparticles' weights Z are 0.76 at the top and 0.80 at the bottom.", "Convergence: 25 k-points, with the screening and the empty bands cut off at 100 eV, give an unconverged 1.62 eV. Extrapolating the mesh, from 10 and 25 points, changes that by +0.05 eV. Extrapolating the basis, by runs with harder PAW files and cutoffs of up to 260 eV on a coarser mesh, and by a remainder that is fitted to higher cutoffs in small cells, changes it by +0.19 eV. An edge lies between the mesh's points, where the correction is interpolated. The numerical error is about ±0.08 eV, mostly from the basis.", "Spin–orbit coupling narrows r²SCAN's gap by 0.24 eV, and with its effect on each edge G₀W₀ would give about 1.63 eV."], "on_the_method": {"caveats": ["An edge lies between the mesh's points, where the correction is interpolated. The numerical error is about ±0.08 eV, mostly from the basis."], "uncertainty_of_the_calculation": {"band gap": "0.08 eV"}}}, "run_times": {"this_calculation": ["G₀W₀@r²SCAN quasiparticle energies with their ground state, 3 runs (12 atoms): from 11 s (4 k-points, 797 bands, 100 eV screening cutoff) to 25 s (10 k-points, 797 bands, 100 eV screening cutoff) on 4 vCPUs (AMD EPYC), summing to 57 s.", "G₀W₀@r²SCAN quasiparticle energies with their ground state, 2 runs (12 atoms): 21 s (25 k-points, 797 bands, 100 eV screening cutoff) and 22 s (4 k-points, 1,649 bands, 165 eV screening cutoff) on 16 vCPUs.", "G₀W₀@r²SCAN quasiparticle energies with their ground state (12 atoms, 4 k-points, 3,182 bands, 260 eV screening cutoff): 2.2 min on 60 vCPUs (AMD EPYC).", "r²SCAN+rVV10 single point with band energies, 2 runs (12 atoms, 36 k-points): 7 s (bands at 10 k-points) and 9 s (bands at 1 k-point) on 4 vCPUs.", "r²SCAN single point, 2 runs (12 atoms): 5 s (36 k-points) and 11 s (120 k-points) on 4 vCPUs (AMD EPYC).", "r²SCAN single point with band energies (12 atoms, 36 k-points, bands at 75 k-points): 10 s on 16 vCPUs (AMD EPYC).", "r²SCAN single point with band energies, 3 runs (12 atoms, 36 k-points): from 7 s (bands at 15 k-points) to 9 s (bands at 20 k-points) on 4 vCPUs, summing to 24 s.", "r²SCAN+SOC single point with band energies (12 atoms, 36 k-points, with a search for the band edges over many further k-points): 14 s on 16 vCPUs (Intel Xeon).", "Together these used 2.7 vCPU-hours."]}}